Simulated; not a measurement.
{"formula": "HfMnRh2", "space_group": "P4/mmm", "property": "magnetic ground state among collinear orders", "method": {"name": "r²SCAN", "program": "dft", "known_error": "On metals of V to Ni other than oxides and halides in our tests, it told rightly whether a magnet has a net moment or is an antiferromagnet in 82 of 96, made strong magnets' net moments 14% too large on average, and gave moments to 13 of 22 that have no magnetic order. Its competing phases and elements may have used any of our builds. Put on one zero, their energies agreed within 0.13 meV per atom in nine of ten, but about one magnetic run in fifty ended in another state."}, "notes": ["The moments are spins alone, and a site's is that within a sphere whose radius is about 0.4 of its atom's shortest bond.", "The values with spin–orbit coupling rest on a further run, with no atom moved and the spins started along c. All the others leave it out.", "Moments that are too large can reverse the polarisation's sign, as they do in iron.", "In our tests r²SCAN made most magnetic metals' net moments too large, a few by over half. A weak moment can be several times too large, and even a large one may not be real."], "caution": "Some of these results are doubtful; see the notes after them.", "structure": {"cell": {"a": 4.306, "c": 3.359}, "sites": [["Hf", "1a", 0, 0, 0], ["Mn", "1c", 0.5, 0.5, 0], ["Rh", "2e", 0, 0.5, 0.5]], "relaxed_in": "r²SCAN", "starting_structure": "a calculated one from the Open Quantum Materials Database"}, "values": {"magnetic_order": "ferromagnetic", "kind_of_order_is_decided_in_this_method": true, "net_moment_μB_per_formula_unit": 4.76, "magnetisation_T": 0.89, "site_moments_μB": {"Hf": -0.08, "Mn": 4.07, "Rh": 0.4}, "spin_polarisation_at_fermi_level_percent": -55, "with_spin_orbit": {"sizes_of_spin_moments_μB": {"Mn": 4.06, "Rh": 0.4}, "net_spin_moment_μB_per_formula_unit": 4.77}, "without_it_on_the_same_k_points": {"sizes_of_spin_moments_μB": {"Mn": 4.07, "Rh": 0.4}, "net_spin_moment_μB_per_formula_unit": 4.77}, "list_of_orders": [{"order": "parallel spins", "energy_meV_per_magnetic_atom": 0}, {"order": "spins opposed in none of the Mn–Mn pairs at 3.35 Å and 1/4 at 4.31 Å", "energy_meV_per_magnetic_atom": 18.9}, {"order": "spins opposed in none of the Mn–Mn pairs at 3.35 Å and half at 4.31 Å", "energy_meV_per_magnetic_atom": 32}, {"order": "spins opposed in none of the Mn–Mn pairs at 3.35 Å and all at 4.31 Å", "energy_meV_per_magnetic_atom": 51}, {"order": "spins opposed in all of the Mn–Mn pairs at 3.35 Å and half at 4.31 Å", "energy_meV_per_magnetic_atom": 107}]}, "ground_state": {"method": "r²SCAN", "program": "dft", "energy_above_hull_meV_per_atom": 0}, "notes_on_the_results": {"notes": ["By their coarse meshes of k-points, the list's energies can be several meV off.", "The polarisation is averaged over about 0.1 eV, and is negative since it favours the minority spin.", "This is the lowest state found from 11 collinear starts. The list's distances and energies, per Mn, are from rougher runs with fewer k-points, on the structure relaxed from parallel spins. With the two compared states relaxed and with the full k-points, the best other state of short period (spins opposed in none of the pairs at 3.35 Å and half at 4.31 Å) lies 23 meV per Mn higher. An order that turns over less often, as with two layers up and two down, or unevenly, as with one spin in four, lies closer to parallel spins, at +17.1 meV per Mn with the full k-points, but isn't counted as the best other state. The list leaves out further states, from +67 up."]}}